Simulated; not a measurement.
{"material": "amorphous SiO₂/largely crystalline HfO₂ with an oxide layer of 75% Nb and 25% Ca", "family": "dipole layers between amorphous silica and largely crystalline hafnia", "design": {"dopant": "Ca", "codopant": "Nb", "share": 75}, "added_cations_1e14_per_cm2": {"Ca": 1.81, "Nb": 5.44}, "method": "Learned potentials made this structure. NEP89 quenched the two films, and PET-MAD relaxed them, and then, with every mass set to 25 u, melted the middle of the stack at 5000 K, held it at 3200 K for 4.5 ps, cooled it to 1400 K in 9 ps and then to 100 K, and relaxed it. r²SCAN at 500 eV (PAW, Γ point, dipole correction) then relaxed it for up to 12 steps, towards 0.12 eV/Å. Atoms tagged 0 stayed where the potentials put them, and those tagged 2 moved as one body. The undoped stacks' and crystalline oxides' values were calculated beforehand in the DFT code, with the same PAW files. A threshold shift is the vacuum step of a blank, which is the same stack with a layer of HfO₂, less this stack's.", "check_against_measurements": "This method missed its check: for six elements, differences between mean shifts were 0.32 V off, where 0.25 was allowed and predicting no change gives 0.44. That supports a large change's direction, and not its size. The other quantities are unchecked. No measured shift was compared for Ca. No measured shift was compared for Nb.", "limits": "There is no silicon channel, gate metal or fixed charge, and the layer was put at the interface by hand. The potentials have no explicit long-range electrostatics. PET-MAD's energies favour large dipoles more than r²SCAN's do, so it probably exaggerates differences between layers. The slab's free faces can set its gap. The melt's height is fixed by an assumed volume for each oxide, which the added thickness mostly repeats.", "note": "This is one small glass. Its step scatters from glass to glass by 0.6 to 1.2 V, depending on the layer, so only the mean of many is a prediction. A state's shares are as the DFT code divides it among the atoms, and another division would give other shares.", "zero_of_the_shifts": "The blank only adds HfO₂ to HfO₂, which should shift nothing, yet its vacuum step lies 0.26 ± 0.05 V from that of the stack with no layer, for an unknown cause. So the zero of these shifts is unsure by about that much, and those from the blank were mostly more negative than the measured ones.", "threshold_shift_of_all_cells_V": {"mean": -0.289, "standard_error": 0.073, "cells": 126, "mean_from_the_stack_with_no_layer": -0.029}, "r2SCAN": {"vacuum_step_hafnia_less_silica_eV": 0.973, "slab_gap_eV": 3.139, "highest_filled_state_shares": {"O": 0.94, "Si": 0.0, "Hf": 0.06, "Nb": 0.0, "Ca": 0.0}, "lowest_empty_state_shares": {"O": 0.33, "Si": 0.01, "Hf": 0.02, "Nb": 0.63, "Ca": 0.01}, "threshold_shift_V": -2.063, "largest_force_left_eV_per_angstrom": 0.094, "dopants": {"Ca": {"effective_coordination_number": 3.97, "oxygen_bond_angstrom": 2.298, "share_of_its_oxygens_on_Si": 0.67, "share_of_its_oxygens_on_Hf": 0.22}, "Nb": {"effective_coordination_number": 4.59, "oxygen_bond_angstrom": 1.914, "share_of_its_oxygens_on_Si": 0.19, "share_of_its_oxygens_on_Hf": 0.65}}, "Si_O_Si_bridges": 44, "oxygens_on_one_Si": 8, "O_O_bonds": 0}, "structure_from_the_learned_potentials": {"cell_angstrom": [10.5, 10.5, 30.0], "elements": "O O O Si O O Si Si O O O O O O Si O O Si Si O O O Si O O Si Si Si Si O O O Si Si O O O O O O O O O Si O Si O O O O O O Si Si Si O Si O Si O Si O O Si O Si Si O O O O O O O Hf Hf O O O Hf O O O Hf O Hf Hf O O O O Hf O Hf O O Hf O Hf O Hf O O Hf O Hf O O O O O O Hf O O O O Hf Hf Hf O O O O O Hf O Hf O O O Hf Hf Hf O O Hf O Hf O O O O O O Nb Ca O O O Nb O O Nb Nb O Nb O O O O Ca O O O O O O Nb", "tags": "0101010001001100011110011111000000101000011100110011001110000000111100112121111221111222211111112111122221221222211122112221111212112112212211211111111111111111111111111", "positions_angstrom": [[1.491, 1.993, 8.995], [2.584, 3.955, 10.568], [9.067, 2.102, 5.489], [6.742, 2.383, 14.134], [9.126, 8.83, 7.647], [3.183, 4.55, 13.16], [10.117, 4.784, 8.371], [3.852, 3.66, 6.658], [1.049, 8.034, 7.713], [5.503, 8.532, 10.048], [8.272, 7.332, 5.646], [5.706, 0.946, 8.216], [7.304, 2.087, 10.052], [0.128, 10.213, 9.069], [5.2, 6.271, 7.272], [8.322, 10.027, 5.451], [3.523, 3.583, 8.218], [0.526, 0.98, 9.963], [2.26, 3.691, 12.188], [0.687, 4.084, 12.303], [9.984, 8.99, 12.181], [2.605, 4.09, 5.746], [10.39, 8.672, 8.649], [1.532, 0.399, 11.073], [7.871, 7.772, 11.041], [8.329, 2.389, 11.287], [6.795, 8.995, 10.88], [9.992, 4.804, 11.494], [1.323, 4.971, 6.12], [8.034, 4.657, 5.843], [4.728, 7.453, 6.267], [4.507, 6.543, 8.72], [7.152, 0.854, 8.967], [3.943, 8.838, 6.562], [2.94, 7.767, 10.432], [4.949, 4.838, 6.568], [10.482, 4.897, 9.917], [9.481, 3.463, 7.667], [6.614, 1.457, 5.77], [8.233, 0.871, 7.748], [0.058, 4.29, 5.381], [7.483, 10.066, 9.869], [2.647, 2.164, 12.496], [4.119, 8.038, 9.44], [1.112, 4.947, 7.748], [1.286, 8.006, 6.101], [9.767, 1.699, 10.756], [3.737, 1.656, 10.188], [4.82, 10.1, 6.136], [6.773, 6.34, 7.534], [8.63, 3.996, 11.371], [10.263, 7.685, 9.908], [9.26, 3.594, 6.05], [5.319, 1.043, 6.626], [2.857, 2.763, 9.43], [2.978, 2.141, 18.408], [2.996, 0.938, 11.476], [9.29, 6.03, 7.731], [9.034, 8.709, 6.022], [0.013, 8.662, 5.373], [8.076, 6.075, 6.65], [2.578, 8.879, 5.712], [1.52, 6.485, 5.623], [8.101, 0.973, 6.125], [6.469, 9.553, 12.343], [4.187, 3.927, 14.321], [9.46, 7.748, 11.348], [9.803, 6.301, 12.031], [3.565, 8.89, 8.142], [4.25, 2.17, 6.23], [3.916, 10.306, 12.02], [7.732, 2.178, 12.787], [7.115, 5.218, 23.921], [0.517, 1.865, 19.037], [4.403, 5.455, 24.021], [4.383, 8.846, 20.017], [3.035, 3.575, 20.683], [0.661, 10.086, 20.752], [3.12, 7.635, 16.606], [4.519, 1.553, 24.06], [8.427, 0.104, 24.063], [0.249, 7.089, 20.688], [8.468, 3.633, 20.808], [9.717, 8.876, 20.098], [0.233, 9.371, 18.322], [7.184, 7.146, 23.234], [1.621, 3.411, 22.452], [5.481, 7.168, 24.454], [0.201, 3.336, 24.04], [0.731, 8.586, 15.237], [7.952, 4.84, 18.187], [1.678, 6.501, 19.398], [5.869, 8.928, 15.052], [1.841, 0.154, 19.078], [8.426, 1.21, 21.794], [2.775, 5.057, 18.279], [9.777, 8.926, 23.856], [2.852, 6.27, 21.024], [4.526, 5.042, 20.236], [4.58, 6.878, 19.064], [9.303, 1.916, 20.137], [8.243, 7.904, 24.627], [8.53, 6.028, 22.09], [9.393, 4.955, 23.615], [5.91, 1.802, 22.627], [6.766, 0.247, 18.799], [2.933, 1.962, 22.979], [5.113, 5.242, 22.206], [1.233, 2.994, 16.546], [2.549, 4.868, 23.458], [3.198, 10.345, 24.22], [8.702, 8.859, 22.146], [6.605, 3.724, 22.473], [5.565, 3.403, 13.594], [3.515, 9.152, 21.876], [2.429, 8.465, 19.179], [10.476, 6.615, 24.1], [4.392, 8.782, 23.69], [6.793, 6.836, 18.67], [10.156, 9.702, 14.027], [4.85, 3.503, 24.535], [5.711, 10.363, 24.181], [8.238, 3.142, 23.519], [0.703, 6.888, 17.598], [8.672, 7.264, 19.256], [9.151, 5.451, 20.232], [5.63, 3.323, 20.607], [9.604, 1.647, 23.397], [4.036, 10.378, 18.857], [0.425, 0.198, 24.008], [5.327, 4.483, 18.116], [4.334, 1.864, 19.964], [7.047, 10.462, 22.555], [4.242, 6.04, 17.064], [5.673, 1.903, 18.227], [3.096, 7.196, 23.916], [1.906, 0.066, 22.487], [6.291, 8.756, 19.137], [1.513, 6.673, 22.709], [6.018, 8.617, 22.287], [0.356, 1.932, 21.794], [0.264, 4.933, 22.021], [1.055, 8.642, 22.823], [8.544, 10.476, 19.682], [3.541, 10.393, 14.684], [2.394, 1.134, 15.427], [2.13, 6.044, 9.606], [1.013, 0.78, 14.303], [8.084, 2.151, 18.468], [5.787, 0.34, 20.624], [6.9, 3.4, 17.604], [4.542, 5.202, 15.236], [7.144, 3.076, 15.626], [4.829, 9.417, 13.493], [1.574, 3.374, 18.245], [8.495, 8.564, 14.624], [7.461, 10.016, 15.269], [6.601, 5.793, 20.3], [2.762, 0.869, 20.766], [1.995, 0.048, 16.935], [7.544, 10.085, 17.064], [6.272, 6.801, 14.574], [6.102, 6.737, 16.768], [4.535, 7.705, 13.241], [3.513, 2.72, 15.142], [8.891, 0.589, 14.637], [6.198, 0.894, 14.458], [0.36, 4.701, 19.276], [1.42, 8.419, 16.947]]}, "structure_after_r2SCAN": {"cell_angstrom": [10.5, 10.5, 30.0], "elements": "O O O Si O O Si Si O O O O O O Si O O Si Si O O O Si O O Si Si Si Si O O O Si Si O O O O O O O O O Si O Si O O O O O O Si Si Si O Si O Si O Si O O Si O Si Si O O O O O O O Hf Hf O O O Hf O O O Hf O Hf Hf O O O O Hf O Hf O O Hf O Hf O Hf O O Hf O Hf O O O O O O Hf O O O O Hf Hf Hf O O O O O Hf O Hf O O O Hf Hf Hf O O Hf O Hf O O O O O O Nb Ca O O O Nb O O Nb Nb O Nb O O O O Ca O O O O O O Nb", "tags": "0101010001001100011110011111000000101000011100110011001110000000111100112121111221111222211111112111122221221222211122112221111212112112212211211111111111111111111111111", "positions_angstrom": [[1.491, 1.993, 8.995], [2.631, 3.931, 10.56], [9.067, 2.102, 5.489], [6.963, 1.967, 14.126], [9.126, 8.83, 7.647], [3.44, 4.239, 13.112], [10.117, 4.784, 8.371], [3.852, 3.66, 6.658], [1.049, 8.034, 7.713], [5.527, 8.498, 10.002], [8.272, 7.332, 5.646], [5.706, 0.946, 8.216], [7.42, 2.052, 10.062], [0.108, 10.215, 9.007], [5.2, 6.271, 7.272], [8.322, 10.027, 5.451], [3.523, 3.583, 8.218], [0.625, 0.898, 9.946], [2.339, 3.586, 12.174], [0.823, 4.159, 12.332], [10.098, 8.886, 12.114], [2.605, 4.09, 5.746], [10.39, 8.672, 8.649], [1.697, 0.16, 10.883], [7.934, 7.713, 10.883], [8.467, 2.227, 11.322], [6.841, 8.927, 10.818], [10.042, 4.726, 11.535], [1.323, 4.971, 6.12], [8.034, 4.657, 5.843], [4.728, 7.453, 6.267], [4.507, 6.543, 8.72], [7.152, 0.854, 8.967], [3.943, 8.838, 6.562], [2.94, 7.774, 10.426], [4.949, 4.838, 6.568], [10.45, 4.819, 9.925], [9.481, 3.463, 7.667], [6.614, 1.457, 5.77], [8.233, 0.871, 7.748], [0.058, 4.29, 5.381], [7.476, 10.037, 9.816], [2.466, 2.009, 12.358], [4.12, 8.031, 9.44], [1.112, 4.947, 7.748], [1.286, 8.006, 6.101], [9.908, 1.608, 10.774], [3.785, 1.627, 10.155], [4.82, 10.1, 6.136], [6.773, 6.34, 7.534], [8.728, 3.835, 11.531], [10.325, 7.626, 9.866], [9.26, 3.594, 6.05], [5.319, 1.043, 6.626], [2.88, 2.737, 9.434], [3.499, 1.508, 18.259], [3.075, 0.813, 11.422], [9.29, 6.03, 7.731], [9.034, 8.709, 6.022], [0.013, 8.662, 5.373], [8.076, 6.075, 6.65], [2.578, 8.879, 5.712], [1.52, 6.485, 5.623], [8.101, 0.973, 6.125], [6.591, 9.41, 12.302], [4.412, 3.489, 14.24], [9.493, 7.676, 11.298], [9.781, 6.233, 11.999], [3.565, 8.89, 8.142], [4.25, 2.17, 6.23], [4.075, 10.3, 12.039], [7.965, 1.806, 12.788], [7.649, 4.512, 23.851], [1.05, 1.194, 19.02], [4.937, 4.749, 23.951], [4.914, 8.227, 19.944], [3.507, 2.893, 20.512], [1.158, 9.386, 20.695], [3.528, 7.056, 16.494], [5.054, 0.846, 23.991], [8.961, -0.602, 23.993], [0.742, 6.398, 20.613], [8.961, 2.944, 20.762], [10.194, 8.178, 20.09], [0.688, 8.653, 18.277], [7.718, 6.44, 23.165], [2.155, 2.705, 22.382], [6.015, 6.462, 24.384], [0.735, 2.629, 23.97], [0.953, 8.035, 15.179], [8.456, 4.18, 18.141], [2.167, 5.869, 19.326], [6.041, 8.498, 14.92], [2.323, -0.567, 19.022], [8.954, 0.501, 21.719], [3.221, 4.432, 18.15], [10.311, 8.22, 23.786], [3.354, 5.563, 20.925], [5.058, 4.394, 20.186], [5.077, 6.234, 18.999], [9.81, 1.237, 20.075], [8.777, 7.198, 24.558], [9.064, 5.322, 22.02], [9.927, 4.249, 23.545], [6.444, 1.096, 22.558], [7.291, -0.399, 18.742], [3.468, 1.256, 22.909], [5.647, 4.536, 22.136], [1.601, 2.318, 16.56], [3.083, 4.162, 23.388], [3.732, 9.638, 24.15], [9.236, 8.153, 22.076], [7.139, 3.018, 22.403], [5.787, 2.952, 13.522], [4.042, 8.466, 21.802], [2.913, 7.788, 19.102], [11.01, 5.909, 24.031], [4.926, 8.076, 23.62], [7.292, 6.185, 18.565], [10.394, 9.268, 14.051], [5.384, 2.796, 24.466], [6.245, 9.657, 24.111], [8.772, 2.436, 23.449], [1.166, 6.206, 17.492], [9.163, 6.593, 19.19], [9.631, 4.77, 20.16], [6.118, 2.639, 20.535], [10.138, 0.941, 23.328], [4.487, 9.706, 18.743], [0.959, -0.508, 23.938], [5.811, 3.874, 18.05], [4.816, 1.198, 19.858], [7.581, 9.756, 22.485], [4.66, 5.505, 17.035], [6.165, 1.251, 18.157], [3.63, 6.49, 23.846], [2.44, -0.64, 22.417], [6.807, 8.097, 19.076], [2.047, 5.967, 22.639], [6.552, 7.91, 22.218], [0.881, 1.237, 21.731], [0.804, 4.232, 21.953], [1.589, 7.936, 22.754], [9.067, 9.799, 19.585], [3.745, 9.995, 14.702], [2.551, 0.726, 15.506], [2.091, 6.046, 9.692], [1.246, 0.329, 14.314], [8.559, 1.498, 18.423], [6.236, -0.361, 20.518], [7.349, 2.783, 17.57], [4.835, 4.725, 15.17], [7.459, 2.622, 15.567], [4.939, 9.172, 13.458], [2.079, 2.723, 18.269], [8.675, 8.114, 14.43], [7.658, 9.531, 15.174], [7.104, 5.14, 20.202], [3.267, 0.183, 20.677], [2.289, -0.542, 16.89], [7.849, 9.4, 16.951], [6.388, 6.407, 14.448], [6.527, 6.165, 16.66], [4.598, 7.49, 13.059], [3.684, 2.27, 14.962], [9.128, 0.129, 14.673], [6.419, 0.486, 14.461], [0.851, 4.016, 19.226], [1.782, 7.772, 16.841]]}, "run_times": ["melt and quench of 2 cells with the learned potential PET-MAD, 64 runs (169 atoms): 3,051 to 6,367 s each on 4 vCPUs (AMD EPYC).", "r²SCAN relaxation, 128 runs (169 atoms): 98 to 828 s each on 16 vCPUs (AMD EPYC, Intel Xeon).", "HSE06 single point, 3 runs (169 atoms): 492 to 898 s each on 16 vCPUs (AMD EPYC, Intel Xeon)."]}